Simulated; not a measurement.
{"formula": "Sc4Co3Ga", "space_group": "P4/mmm", "property": "relaxed structure and formation energy", "method": {"name": "r²SCAN", "program": "dft", "known_error": "On magnetic metals in our tests, it missed measured formation enthalpies by 0.08 eV per atom and volumes by 2% on average. Its competing phases and elements may have used any of our builds. Put on one zero, their energies agreed within 0.13 meV per atom in nine of ten, but about one magnetic run in fifty ended in another state."}, "notes": ["A learned potential took the relaxation's first steps, and DFT finished it. No distortion of lower symmetry was looked for, except any that an order of spins or orbitals brings, so the crystal may be unstable against one.", "The hull is built from a list of measured and predicted phases of these elements, in the same method. Most of those were relaxed by a learned potential and then loosely by DFT, which in a few left the potential's cell as it was.", "In our tests the cohesive energies of 22 transition metals missed by 0.4 eV per atom on average, and a compound carries its elements' errors in proportion.", "The states at the Fermi level are averaged over about 0.1 eV.", "A label such as Co1 counts that element's sites, in the structure's order.", "The formation energy is relative to hcp Sc (ferromagnetic in r²SCAN, unlike the real metal; the moments lower that metal by about 40 meV per Sc atom), ferromagnetic fcc Co (lower in r²SCAN than its usual form) and α-Ga.", "r²SCAN puts the magnetic metals Cr, Fe and Co too low in energy beside many of their compounds, so one that has been made can seem unstable, most of all where that element is among its competing phases. In our tests, the formation energies of CoSb, Co₂P, Zr₂Co, HfCo₂, FeGe, FeSi and Cr₃Si lay about 0.1 to 0.2 eV per atom above measured ones, but those of Pt's alloys with Cr or Fe (CrPt₃, FePt, FePt₃ and Fe₃Pt) lay about as far below.", "r²SCAN can give a metal moments that are too large, or that the real one lacks, and can choose the wrong order."], "values": {"formation_energy_eV_per_atom": -0.398, "energy_above_hull_meV_per_atom": 20, "cohesive_energy_eV_per_atom": 4.54, "band_gap_eV": 0.0, "states_at_fermi_level_per_eV_per_atom": 0.52, "unenhanced_sommerfeld_coefficient_mJ_per_K2_per_mol_of_atoms": 1.23, "density_g_per_cm3": 5.32, "volume_Å3_per_atom": 16.62, "magnetic_order": "ferromagnetic", "kind_of_order_is_decided_in_this_method": true, "net_moment_μB_per_formula_unit": 2.17, "dimensions_of_bonding": 3, "is_polar": false, "nearest_neighbours_Å": {"Sc–Co": 2.74, "Sc–Ga": 2.84}, "neighbours": {"Sc": "6 Co (4 at 2.74 and 2 at 2.84 Å), 2 Ga at 2.84 Å and 6 Sc (1 at 3.08, 4 at 3.20 and 1 at 3.42 Å)", "Co1": "8 Sc at 2.74 Å and 6 Co (4 at 3.20 and 2 at 3.25 Å)", "Co2": "8 Sc at 2.84 Å, 4 Ga at 3.20 Å and 2 Co at 3.25 Å", "Co3": "8 Sc at 2.74 Å, 4 Co at 3.20 Å and 2 Ga at 3.25 Å", "Ga": "8 Sc at 2.84 Å and 6 Co (4 at 3.20 and 2 at 3.25 Å)"}, "lowest_mixture_of_other_formulas": [{"formula": "Sc3Co2Ga", "space_group": "P4/mmm", "share_of_atoms": 0.75, "formation_energy_eV_per_atom": -0.459, "structure_is_from": "Alexandria"}, {"formula": "ScCo", "space_group": "Pm-3m", "share_of_atoms": 0.25, "formation_energy_eV_per_atom": -0.295, "structure_is_from": "the Materials Project"}], "energy_above_that_mixture_meV_per_atom": 20}, "structure": {"cell": {"a": 4.521, "c": 6.507}, "sites": [["Sc", "4i", 0, 0.5, 0.2369], ["Co", "1a", 0, 0, 0], ["Co", "1b", 0, 0, 0.5], ["Co", "1c", 0.5, 0.5, 0], ["Ga", "1d", 0.5, 0.5, 0.5]], "relaxed_in": "r²SCAN", "before_relaxation": {"source": "a calculated one from the Alexandria database", "space_group": "P4/mmm", "cell": {"a": 4.473, "c": 6.488}, "sites": [["Sc", "4i", 0, 0.5, 0.2385], ["Co", "1a", 0, 0, 0], ["Co", "1b", 0, 0, 0.5], ["Co", "1c", 0.5, 0.5, 0], ["Ga", "1d", 0.5, 0.5, 0.5]]}}, "notes_on_the_results": {"notes": ["Another structure of this formula, one built by analogy with a form of Sc₄Co₃Ru, in space group P4/mmm too but with its atoms arranged differently, lies 17 meV per atom below the crystal. That structure has a formation energy of −0.415 eV per atom and 16.4 Å³ per atom, and is listed with 8 atoms in its primitive cell. On its own mesh of k-points, that structure's gap is zero in r²SCAN.", "The relaxed crystal is itself among the listed phases, one from Alexandria."]}, "run_times": {"relaxation_and_ground_state": ["The learned potential PET-OMat, first guess at the structure, which DFT may not use (8 atoms): 9 s on 4 vCPUs (AMD EPYC).", "r²SCAN single point, 9 runs: from 6 s (8 atoms, 256 k-points, light settings) to 19 s (16 atoms, 128 k-points, spin-polarised, light settings) on 4 vCPUs, summing to 1.9 min.", "r²SCAN single point, 8 runs (16 atoms, spin-polarised): from 12 s (128 k-points, light settings) to 1.8 min (320 k-points) on 16 vCPUs (Intel Xeon), summing to 4.6 min.", "r²SCAN relaxation, 4 runs (spin-polarised): from 11 s (8 atoms, 294 k-points, 6 steps) to 34 s (16 atoms, 128 k-points, 5 steps) on 16 vCPUs (Intel Xeon), summing to 80 s.", "r²SCAN single point with band energies (8 atoms, 640 k-points, bands at 160 k-points, spin-polarised): 22 s on 16 vCPUs (Intel Xeon).", "Together these used 1.8 vCPU-hours."]}}